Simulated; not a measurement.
{"formula": "Sr2SiO4", "space_group": "Pnma", "property": "core-level shift in X-ray photoemission", "of": {"line": "Si 2p", "reference": "silicon, in space group 227"}, "method": {"name": "r²SCAN without spin–orbit coupling, with a core electron taken out of one atom in a supercell of 56 atoms, and the valence electrons relaxed (ΔSCF). Our own script subtracts the reference crystal's result", "program": "VASP 6.6.1, with our DFT code and pydefect 0.10.1 for a charged supercell's images", "known_error": "In our tests on 16 lines of oxides with a gap, 11 shifts were 0.4 to 1.5 eV above the measured ones, by 1.1 on average, and the others, which were Ti's and those of the narrow-gap Bi₂O₂Se, were up to 0.8 below them."}, "notes": ["The hole leaves the supercell charged. The screening part includes a correction of +0.72 eV for its periodic images, with the electrons' permittivity of 3.1 to 3.2 that our DFT code gives in r²SCAN.", "Where Si is bonded to oxygen or fluorine, as here, its line is less sure than usual. In our tests on oxides, a second code's shifts differed from VASP's by 0.3 to 0.5 eV.", "Counted from the valence band's top, as the known error's measurements of such crystals are too, a shift tells as much of that top as of the atom's charge. Counted from the Fermi level, as most spectra are, the line would lie higher by up to that top's real distance from the conduction band. The top is r²SCAN's, whose error differs between kinds of state, so a small shift between two crystals with unlike tops may be the functional's.", "The reference is counted from its valence band's top, so the shift is higher than it would be from its Fermi level, by up to its gap. The reference's hole is corrected for its periodic images, and that is subtracted with it.", "A positive shift is a higher binding energy than the reference's. The initial-state part is from the level's depth in the ground state, and the screening part is positive where the hole is screened less well than in the reference. Satellites, vibrations and surfaces are left out.", "The level's depth is from the crystal's own cell, and the screening part from two runs of the supercell with the same settings, with the hole and without. There the hole's atom is a species of its own, and the others may have softer PAW files.", "The reference was calculated at its measured structure.", "The remaining notes are on the crystal's structure and ground state.", "A real form can lie above another if it is made at high pressure or temperature. DFT can also misrank two forms, as r²SCAN puts rutile above anatase, and hcp Co above bcc.", "The gap in r²SCAN is typically 20 to 30% too narrow, by our tests."], "caution": "The crystal's structure or ground state is in some doubt; see the notes after the results.", "values": {"binding_energy_from_the_valence_band_top_eV": 98.69, "binding_energy_shift_eV": -0.1, "initial_state_part_eV": -2.25, "screening_part_eV": 2.15, "counted_from": "the valence band's top", "reference_counted_from": "the valence band's top"}, "structure": {"cell": {"a": 7.076, "b": 5.601, "c": 9.82}, "sites": [["Sr", "4c", 0.0038, 0.25, 0.1965], ["Sr", "4c", 0.3449, 0.25, 0.9253], ["Si", "4c", 0.2788, 0.25, 0.5795], ["O", "4c", 0.0072, 0.25, 0.9259], ["O", "4c", 0.1844, 0.25, 0.426], ["O", "8d", 0.1982, 0.012, 0.6549]], "relaxed_in": "r²SCAN", "starting_structure": "a calculated one from the Materials Project"}, "ground_state": {"method": "r²SCAN", "program": "our DFT code", "energy_above_hull_meV_per_atom": 6, "magnetic_order": "none"}, "notes_on_the_results": {"notes": ["The remaining notes are on the crystal's structure and ground state.", "The crystal lies 6 meV per atom above another structure of this formula, one from the Materials Project in space group P2_1/c."]}, "run_times": {"this_property": ["Our DFT code, r²SCAN DFPT permittivity and Born charges with their ground state (28 atoms, 24 k-points): 60 s on 16 vCPUs (AMD EPYC).", "Our DFT code, r²SCAN DFPT permittivity and Born charges with their ground state (2 atoms, 9×9×9 k-mesh, 10×10×10 k-mesh for the field's response in a reduced basis): 9 s on 4 vCPUs (Intel Xeon).", "pydefect, image-charge correction, 2 runs: 1 to 2 s each on 4 vCPUs.", "Its runs, timed or not, include those on its reference."]}}